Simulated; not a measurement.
{"material": "amorphous SiO₂/largely crystalline HfO₂ with an oxide layer of 75% Po and 25% Lu", "family": "dipole layers between amorphous silica and largely crystalline hafnia", "design": {"dopant": "Lu", "codopant": "Po", "share": 75}, "added_cations_1e14_per_cm2": {"Lu": 1.81, "Po": 5.44}, "method": "Learned potentials made this structure. NEP89 quenched the two films, and PET-MAD relaxed them, and then, with every mass set to 25 u, melted the middle of the stack at 5000 K, held it at 3200 K for 4.5 ps, cooled it to 1400 K in 9 ps and then to 100 K, and relaxed it. r²SCAN at 500 eV (PAW, Γ point, dipole correction) then relaxed it for up to 12 steps, towards 0.12 eV/Å. Atoms tagged 0 stayed where the potentials put them, and those tagged 2 moved as one body. The undoped stacks' and crystalline oxides' values were calculated beforehand in the DFT code, with the same PAW files. A threshold shift is the vacuum step of a blank, which is the same stack with a layer of HfO₂, less this stack's.", "check_against_measurements": "This method missed its check: for six elements, differences between mean shifts were 0.32 V off, where 0.25 was allowed and predicting no change gives 0.44. That supports a large change's direction, and not its size. The other quantities are unchecked. No measured shift was compared for Lu. No measured shift was compared for Po.", "limits": "There is no silicon channel, gate metal or fixed charge, and the layer was put at the interface by hand. The potentials have no explicit long-range electrostatics. PET-MAD's energies favour large dipoles more than r²SCAN's do, so it probably exaggerates differences between layers. The slab's free faces can set its gap. The melt's height is fixed by an assumed volume for each oxide, which the added thickness mostly repeats.", "note": "This is one small glass. Its step scatters from glass to glass by 0.6 to 1.2 V, depending on the layer, so only the mean of many is a prediction. A state's shares are as the DFT code divides it among the atoms, and another division would give other shares.", "zero_of_the_shifts": "The blank only adds HfO₂ to HfO₂, which should shift nothing, yet its vacuum step lies 0.26 ± 0.05 V from that of the stack with no layer, for an unknown cause. So the zero of these shifts is unsure by about that much, and those from the blank were mostly more negative than the measured ones.", "threshold_shift_of_all_cells_V": {"mean": -0.796, "standard_error": 0.071, "cells": 125, "mean_from_the_stack_with_no_layer": -0.527}, "r2SCAN": {"vacuum_step_hafnia_less_silica_eV": -0.482, "slab_gap_eV": 1.33, "highest_filled_state_shares": {"Si": 0.0, "O": 0.95, "Hf": 0.05, "Po": 0.0, "Lu": 0.0}, "lowest_empty_state_shares": {"Si": 0.03, "O": 0.43, "Hf": 0.0, "Po": 0.54, "Lu": 0.0}, "threshold_shift_V": -1.6, "largest_force_left_eV_per_angstrom": 1.008, "dopants": {"Lu": {"effective_coordination_number": 6.3, "oxygen_bond_angstrom": 2.287, "share_of_its_oxygens_on_Si": 0.46, "share_of_its_oxygens_on_Hf": 0.31}, "Po": {"effective_coordination_number": 3.54, "oxygen_bond_angstrom": 2.092, "share_of_its_oxygens_on_Si": 0.32, "share_of_its_oxygens_on_Hf": 0.55}}, "Si_O_Si_bridges": 43, "oxygens_on_one_Si": 11, "O_O_bonds": 0}, "structure_from_the_learned_potentials": {"cell_angstrom": [10.5, 10.5, 29.0], "elements": "Si Si Si O O Si O Si O O O O O Si O Si O Si O O O Si O O Si O O O O O Si Si Si O Si Si O Si O O O O Si O Si O O O O O Si Si O O O Si Si O O O Si O O Si O O O O O O O O Hf O O O Hf O O O O O O O O O O O Hf Hf O O O O Hf O Hf Hf Hf Hf Hf O O O O Hf O Hf O Hf Hf O O O O Hf O O Hf O Hf Hf Hf O O Hf Hf O Hf Hf O O O O Hf O O O O O O O O O O Po O O Po O Lu Lu O O O Po O Po O Po O O O O Po O O", "tags": "10000010011110101010001000001111110011000001101000111111111011110110100012221221221222211111122111212121121212221121112221122111221221211122122111111111111111111111111", "positions_angstrom": [[4.36, 6.051, 11.791], [4.351, 6.326, 8.631], [2.448, 8.462, 7.782], [2.838, 4.144, 5.942], [7.627, 9.33, 5.084], [5.653, 1.527, 7.531], [5.254, 0.645, 8.771], [7.677, 0.293, 5.778], [6.146, 0.677, 6.212], [2.304, 3.52, 13.116], [1.055, 5.434, 14.481], [4.013, 6.185, 10.22], [5.007, 7.482, 12.237], [7.079, 5.138, 5.884], [8.281, 1.382, 12.208], [1.261, 4.443, 6.192], [3.176, 5.964, 12.958], [0.442, 7.311, 6.132], [5.015, 8.88, 10.19], [1.574, 8.473, 6.398], [0.241, 3.421, 5.39], [9.214, 2.897, 5.707], [9.305, 8.265, 16.698], [8.537, 1.519, 5.048], [8.112, 7.9, 5.714], [5.745, 7.101, 8.472], [7.882, 7.853, 7.335], [10.353, 6.924, 7.583], [3.426, 4.458, 15.296], [3.065, 0.976, 13.111], [1.275, 7.664, 10.44], [8.415, 0.344, 10.961], [9.101, 6.345, 10.608], [10.17, 7.53, 10.714], [7.291, 6.694, 8.324], [4.309, 4.074, 6.62], [7.303, 8.18, 12.38], [8.201, 7.107, 13.2], [3.362, 9.729, 8.13], [4.557, 2.524, 6.933], [8.149, 4.062, 5.323], [8.451, 0.153, 7.196], [8.473, 1.536, 8.065], [9.672, 9.893, 11.391], [4.265, 10.098, 9.44], [7.405, 5.312, 7.476], [1.51, 8.581, 9.122], [3.285, 7.091, 7.696], [7.002, 2.208, 8.134], [9.685, 7.836, 5.28], [5.992, 8.896, 11.586], [2.465, 4.878, 14.035], [9.682, 5.184, 9.61], [5.188, 4.708, 11.987], [2.532, 4.732, 19.616], [1.869, 2.014, 13.498], [4.266, 0.793, 12.039], [8.88, 1.125, 9.59], [5.217, 2.082, 11.926], [4.376, 4.826, 8.055], [6.057, 3.409, 12.383], [7.491, 6.308, 14.391], [8.023, 6.108, 18.952], [0.4, 5.69, 8.641], [0.984, 4.418, 7.811], [3.538, 0.45, 10.627], [5.031, 9.921, 12.579], [9.368, 2.627, 7.305], [8.719, 5.935, 12.12], [7.318, 6.586, 5.15], [1.026, 5.926, 5.554], [5.529, 4.662, 5.695], [9.083, 1.21, 18.843], [3.834, 6.439, 22.13], [6.321, 1.192, 23.889], [3.834, 9.938, 22.132], [6.233, 2.765, 19.775], [6.363, 6.439, 21.932], [1.116, 6.435, 21.953], [6.909, 1.228, 16.055], [6.32, 4.69, 23.886], [3.522, 1.185, 23.95], [5.101, 1.159, 20.352], [8.761, 8.187, 23.952], [1.076, 4.685, 23.909], [6.321, 8.195, 23.882], [9.09, 2.932, 22.138], [9.628, 1.055, 16.776], [6.256, 9.962, 19.722], [8.253, 9.934, 16.122], [5.087, 8.27, 20.316], [0.096, 2.778, 18.334], [4.357, 7.219, 15.228], [6.363, 9.946, 21.928], [2.373, 6.436, 23.533], [1.595, 1.833, 15.072], [1.394, 6.486, 19.709], [9.311, 4.683, 18.494], [10.208, 1.184, 22.432], [1.102, 1.517, 16.904], [7.614, 9.937, 23.517], [5.071, 10.154, 17.949], [1.118, 9.937, 21.952], [5.534, 4.696, 20.196], [10.467, 4.669, 20.246], [2.372, 2.934, 23.532], [6.298, 3.292, 13.974], [10.205, 4.683, 22.435], [7.845, 10.016, 18.172], [7.614, 6.436, 23.519], [2.372, 9.936, 23.533], [9.09, 9.934, 22.136], [10.447, 8.016, 20.372], [5.525, 6.864, 17.844], [6.365, 2.935, 21.93], [1.47, 2.956, 19.849], [2.034, 10.349, 17.478], [7.526, 8.312, 19.972], [7.613, 2.933, 23.518], [3.521, 8.186, 23.949], [4.952, 4.688, 22.413], [6.16, 6.889, 15.914], [6.216, 6.64, 19.721], [1.118, 2.93, 21.95], [3.836, 2.937, 22.134], [9.132, 8.188, 18.775], [1.446, 9.955, 19.83], [1.755, 8.217, 15.277], [4.951, 8.19, 22.411], [4.953, 1.188, 22.412], [10.27, 9.938, 18.786], [1.077, 8.187, 23.91], [8.76, 4.683, 23.95], [10.456, 6.538, 18.282], [10.206, 8.186, 22.435], [8.011, 3.144, 18.709], [2.15, 6.158, 17.358], [5.284, 2.616, 18.013], [1.077, 1.188, 23.91], [8.763, 1.182, 23.951], [2.366, 8.215, 19.428], [9.091, 6.436, 22.14], [3.52, 4.688, 23.948], [6.476, 4.792, 16.325], [9.124, 10.433, 14.364], [0.018, 9.658, 13.211], [3.874, 9.842, 15.33], [6.77, 8.736, 15.681], [4.938, 1.141, 16.594], [9.379, 4.834, 16.48], [3.445, 8.345, 13.605], [0.229, 6.646, 15.992], [2.365, 1.207, 19.801], [2.446, 2.952, 17.611], [10.378, 1.34, 20.398], [3.543, 4.67, 17.393], [0.501, 1.579, 12.732], [3.155, 8.614, 16.773], [7.778, 6.82, 9.835], [9.251, 3.128, 12.438], [1.517, 6.178, 9.716], [7.521, 1.104, 20.08], [7.03, 10.053, 10.858], [7.434, 3.674, 11.573], [7.747, 3.527, 15.508], [9.594, 7.803, 13.742], [1.993, 8.181, 11.783]]}, "structure_after_r2SCAN": {"cell_angstrom": [10.5, 10.5, 29.0], "elements": "Si Si Si O O Si O Si O O O O O Si O Si O Si O O O Si O O Si O O O O O Si Si Si O Si Si O Si O O O O Si O Si O O O O O Si Si O O O Si Si O O O Si O O Si O O O O O O O O Hf O O O Hf O O O O O O O O O O O Hf Hf O O O O Hf O Hf Hf Hf Hf Hf O O O O Hf O Hf O Hf Hf O O O O Hf O O Hf O Hf Hf Hf O O Hf Hf O Hf Hf O O O O Hf O O O O O O O O O O Po O O Po O Lu Lu O O O Po O Po O Po O O O O Po O O", "tags": "10000010011110101010001000001111110011000001101000111111111011110110100012221221221222211111122111212121121212221121112221122111221221211122122111111111111111111111111", "positions_angstrom": [[4.319, 6.156, 11.812], [4.351, 6.326, 8.631], [2.448, 8.462, 7.782], [2.838, 4.144, 5.942], [7.627, 9.33, 5.084], [5.653, 1.527, 7.531], [5.252, 0.657, 8.764], [7.677, 0.293, 5.778], [6.146, 0.677, 6.212], [2.016, 3.673, 12.894], [0.875, 5.604, 14.33], [4.054, 6.164, 10.226], [4.906, 7.61, 12.254], [7.079, 5.138, 5.884], [8.084, 1.452, 12.031], [1.261, 4.443, 6.192], [3.031, 6.034, 12.812], [0.442, 7.311, 6.132], [4.883, 8.918, 10.185], [1.574, 8.473, 6.398], [0.241, 3.421, 5.39], [9.214, 2.897, 5.707], [8.887, 8.589, 16.452], [8.537, 1.519, 5.048], [8.112, 7.9, 5.714], [5.745, 7.101, 8.472], [7.882, 7.853, 7.335], [10.353, 6.924, 7.583], [3.203, 4.518, 15.099], [2.87, 1.165, 12.951], [1.231, 7.723, 10.412], [8.307, 0.327, 10.87], [9.089, 6.362, 10.622], [10.148, 7.542, 10.75], [7.291, 6.694, 8.324], [4.309, 4.074, 6.62], [7.232, 8.271, 12.27], [8.055, 7.184, 13.142], [3.362, 9.729, 8.13], [4.557, 2.524, 6.933], [8.149, 4.062, 5.323], [8.451, 0.153, 7.196], [8.473, 1.536, 8.065], [9.513, 9.872, 11.362], [4.222, 10.164, 9.424], [7.405, 5.312, 7.476], [1.459, 8.614, 9.08], [3.285, 7.091, 7.696], [7.002, 2.208, 8.134], [9.685, 7.836, 5.28], [5.883, 8.978, 11.548], [2.253, 4.996, 13.853], [9.717, 5.177, 9.671], [5.288, 4.913, 12.18], [2.144, 5.081, 19.344], [1.612, 2.162, 13.272], [4.171, 0.96, 12.0], [8.897, 1.146, 9.579], [5.121, 2.282, 12.096], [4.376, 4.826, 8.055], [6.142, 3.57, 12.104], [7.213, 6.522, 14.313], [7.649, 6.427, 18.695], [0.411, 5.698, 8.644], [0.984, 4.418, 7.811], [3.532, 0.626, 10.548], [4.93, 10.077, 12.511], [9.368, 2.627, 7.305], [8.594, 5.96, 12.109], [7.318, 6.586, 5.15], [1.026, 5.926, 5.554], [5.529, 4.662, 5.695], [8.732, 1.53, 18.554], [3.474, 6.815, 21.842], [5.961, 1.569, 23.601], [3.474, 10.314, 21.844], [5.795, 3.117, 19.462], [6.004, 6.815, 21.644], [0.757, 6.811, 21.665], [6.341, 1.445, 15.757], [5.96, 5.066, 23.599], [3.162, 1.561, 23.662], [4.721, 1.528, 20.045], [8.401, 8.563, 23.665], [0.716, 5.062, 23.622], [5.961, 8.572, 23.594], [8.731, 3.308, 21.85], [9.187, 1.472, 16.465], [5.884, 10.313, 19.464], [7.8, 10.245, 15.857], [4.728, 8.647, 20.023], [-0.326, 3.134, 18.099], [3.979, 7.383, 15.097], [6.003, 10.322, 21.64], [2.013, 6.812, 23.245], [1.301, 1.971, 14.845], [1.045, 6.83, 19.468], [8.99, 5.063, 18.297], [9.848, 1.56, 22.145], [0.726, 1.821, 16.668], [7.254, 10.313, 23.229], [4.657, 10.416, 17.733], [0.758, 10.313, 21.664], [5.14, 5.052, 19.872], [10.103, 5.039, 19.996], [2.013, 3.311, 23.244], [7.265, 3.527, 13.404], [9.846, 5.06, 22.147], [7.468, 10.371, 17.914], [7.254, 6.813, 23.232], [2.013, 10.312, 23.245], [8.73, 10.311, 21.848], [10.1, 8.397, 20.058], [5.179, 7.219, 17.619], [6.006, 3.311, 21.642], [1.106, 3.285, 19.583], [1.698, 10.666, 17.208], [7.173, 8.664, 19.687], [7.254, 3.309, 23.231], [3.161, 8.562, 23.661], [4.592, 5.065, 22.126], [5.81, 7.159, 15.706], [5.858, 6.997, 19.467], [0.758, 3.306, 21.663], [3.476, 3.314, 21.846], [8.768, 8.537, 18.49], [1.075, 10.298, 19.55], [1.426, 8.498, 15.074], [4.591, 8.566, 22.123], [4.594, 1.564, 22.125], [9.92, 10.31, 18.445], [0.717, 8.564, 23.622], [8.4, 5.059, 23.663], [10.097, 6.841, 17.983], [9.847, 8.562, 22.147], [7.533, 3.511, 18.082], [1.819, 6.455, 17.032], [4.872, 2.92, 17.684], [0.718, 1.564, 23.622], [8.404, 1.559, 23.664], [1.993, 8.548, 19.122], [8.731, 6.812, 21.853], [3.16, 5.064, 23.66], [5.975, 5.068, 16.104], [8.857, 10.53, 14.183], [-0.174, 9.733, 13.18], [3.615, 10.082, 15.137], [6.363, 9.015, 15.407], [4.435, 1.348, 16.35], [8.993, 5.058, 16.224], [3.278, 8.573, 13.47], [-0.116, 6.934, 15.652], [1.994, 1.547, 19.494], [2.029, 3.285, 17.355], [10.022, 1.675, 20.108], [3.184, 4.961, 17.158], [0.255, 1.709, 12.518], [2.798, 8.832, 16.636], [7.794, 6.819, 9.817], [8.939, 3.194, 12.052], [1.516, 6.23, 9.714], [7.152, 1.569, 19.739], [6.898, 10.099, 10.749], [7.243, 3.664, 10.883], [7.418, 3.772, 15.86], [9.476, 7.823, 13.721], [1.926, 8.328, 11.721]]}, "run_times": ["melt and quench of 2 cells with the learned potential PET-MAD, 64 runs (167 atoms): 2,198 to 5,566 s each on 4 vCPUs (AMD EPYC, Intel Xeon).", "r²SCAN relaxation, 126 runs (167 atoms): 464 to 2,508 s each on 16 vCPUs (AMD EPYC, Intel Xeon).", "HSE06 single point, 4 runs (167 atoms): 649 to 1,400 s each on 16 vCPUs (AMD EPYC, Intel Xeon)."]}